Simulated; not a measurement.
{"step": "CH2C(CH)NH2* → CH2C(CH)NH* + H*", "face": "θ-CuAl₂(101)", "about": "Part of a network of reactions for the thermal atomic layer deposition of CuAl2 on itself. The slab was cut from the crystal at rev-vdW-DF2's lattice (a = 6.044, c = 4.870 Å), and is 6.3 Å thick, with its lowest 42% of atoms held and Al and Cu outermost. In rev-vdW-DF2 its surface energy is 20% above that of the lowest face that was tried, (001), at chemical potentials midway between those of the film's equilibria with its two neighbouring solids. In rev-vdW-DF2's tests of this slab with Cl, CO and an adatom, a finer k-mesh than the energies' moved an energy of adsorption by up to 0.03 eV (2.5%), a wider cell (where the site was the same) by 0.01 eV (1.1%), and more held layers by 0.11 eV (10.4%), where the percentages are of those energies' mean size. By rev-vdW-DF2's static energies this ending would take up more Al even at the film's Al-poor limit, so a lone fragment here binds to a face that would probably be partly covered. The film is taken to be this form of the crystal, though it may grow in another, or be amorphous.", "method": "Plane-wave PAW DFT in our DFT code. rev-vdW-DF2 made the structures and vibrations, from starts that learned potentials proposed, and r²SCAN+rVV10, optB88-vdW and RPBE are single points on those structures. optB88-vdW is close kin to rev-vdW-DF2, so their agreement shows little, and RPBE has no dispersion, so it binds large fragments too weakly. A star marks what is adsorbed. Each fragment is alone in its cell on a clean face, where a film that grows is crowded and rough. Energies are electronic, with no zero-point energy unless they say so. The slab is Al48Cu24, with its lowest 30 atoms held, in a cell of 1.41 nm² by 22.5 Å, with a dipole correction. Its k-mesh is 2×2 shifted for structures and 3×3 shifted for energies, which are extrapolated from a Gaussian smearing of 0.2 eV. Each energy had a search for lower electronic states. rev-vdW-DF2's also tested for a magnet, and the other methods have spin only where it found one. Wavenumbers are with the slab held still, so by the reduced mass the stretch of a bond to one of its atoms is too low, by up to about half where that atom is much the lighter. Reactants and products are each at their lowest found, and apart, from runs that aren't among those timed here. Atoms count as bonded within 1.22 times the sum of their covalent radii plus 0.1 Å, and hollows of different stacking aren't told apart.", "search": "The learned potential PET-MAD began 18 scans and 40 guesses with the bonds half made, and refined the lowest, which it also tried at 24 other places. Another learned potential climbed from 32 copies of the lowest tops. DFT tried 3 of the lowest paths, and a lower one may exist. Moves between sites and conformers are taken to be faster than the step. One calculator jumped between all these structures, which is the likely cause of any warning on its trajectory's energy.", "known_errors": ["Against 15 barriers of small molecules on Ru, Rh, Ir and NiAl, derived from measurements (three are those of functionals that match molecular beams, one of them RPBE), the mean absolute error was 0.41 eV (46% of the mean size) in rev-vdW-DF2, 0.50 (55%) in r²SCAN+rVV10, 0.35 (39%) in optB88-vdW and 0.16 (18%) in RPBE. On average rev-vdW-DF2 put the 7 from the gas 0.56 eV (77%) too low, the 5 splittings on the surface 0.29 eV (31%) too low and the 3 recombinations 0.28 eV (22%) too high. In rev-vdW-DF2, 29 differences between them of over 0.2 eV (0.87 on average) were 58% off, and 86% had the right sign. So rev-vdW-DF2 missed our pass mark (0.2 eV and 25%, with differences under 50% off and 85% right in sign). RPBE met it. Trends between faces are barely tested. No measured case had a halogen, a precursor or a large ligand, or was on Mo or a silicide.", "A random 162 steps were searched again on PET-MAD alone, about three times as hard and from another seed. In rev-vdW-DF2 its top was over 0.1 eV lower (about 14% of a typical barrier) in 24, and that much higher in 11. Only 10 of the lower ones were converged saddles that lead to the products, and those were at most 0.5 eV lower.", "As a test of the program alone, VASP made r²SCAN+rVV10 single points on the same structures for 1099 steps of smaller fragments without spin. Its barriers differed from our DFT code's by a mean 0.004 eV (0.6% of their mean size), and by at most 0.03."], "outcome": "The top is a saddle that was converged on DFT's forces, with a negative curvature along its mode. DFT relaxations from its two sides gave the structures before and after it. Those could stop at 0.05 eV/Å, so either may be a shelf and no true minimum.", "top_above_the_reactants_eV": {"rev-vdW-DF2": 1.28, "r²SCAN+rVV10": 1.23, "optB88-vdW": 1.33, "RPBE": 1.56, "range": "0.33 eV, 24% of their mean size (0.10 eV without RPBE)"}, "reaction_energy_eV": {"rev-vdW-DF2": -0.04, "r²SCAN+rVV10": -0.18, "optB88-vdW": -0.06, "RPBE": 0.24, "range": "0.42 eV, 323% of their mean size (0.14 eV without RPBE)", "signs": "differ, but only by RPBE's"}, "rates": {"about": "By transition-state theory, at kT/h over the highest in free energy of the top and the two sides, with no tunnelling, diffusion or count of equivalent paths. Where two fragments meet, a constant is per site, and is to be multiplied by both coverages. The adsorbate's atoms vibrate harmonically on a rigid slab, with imaginary modes and those under 50 cm⁻¹ raised to that, which understates the entropy of what is loosely bound.", "°C": [200, 300, 400], "forward": {"rev-vdW-DF2_zero_point_change_to_the_top_eV": -0.21, "rev-vdW-DF2_prefactor_over_the_top_at_300_°C_per_s": "1.5e+12", "log10_rate_constant_per_s": {"rev-vdW-DF2": [0.8, 2.8, 4.2], "r²SCAN+rVV10": [1.3, 3.3, 4.6], "optB88-vdW": [0.2, 2.3, 3.8], "RPBE": [-2.2, 0.3, 2.1], "range": [3.5, 3.0, 2.5], "range_without_RPBE": [1.1, 1.0, 0.8]}}, "backward": {"rev-vdW-DF2_zero_point_change_to_the_top_eV": -0.07, "rev-vdW-DF2_prefactor_over_the_top_at_300_°C_per_s": "8.6e+12", "log10_rate_constant_per_s": {"rev-vdW-DF2": [-0.4, 2.0, 3.7], "r²SCAN+rVV10": [-1.3, 1.2, 3.0], "optB88-vdW": [-1.2, 1.3, 3.1], "RPBE": [-0.4, 2.0, 3.6], "range": [0.9, 0.8, 0.7], "range_without_RPBE": [0.9, 0.8, 0.7]}}}, "in_rev-vdW-DF2": {"apart": {"CH2C(CH)NH2*": "C to 1 Al and 1 Cu; C to 1 Al", "CH2C(CH)NH*": "C to 1 Al and 1 Cu; C to 1 Al; N to 1 Al", "H*": "H to 1 Al and 1 Cu"}, "along_the_path": {"before": {"eV_against_the_top_on_the_structures_mesh": -1.2, "parting_N7–H9_Å": 1.03, "bonded": "C to 1 Al and 1 Cu; C to 1 Cu; C to 1 Al; N to 1 Al"}, "top": {"eV_against_the_top_on_the_structures_mesh": 0.0, "parting_N7–H9_Å": 1.48, "bonded": "C to 1 Al and 1 Cu; C to 1 Cu; C to 1 Al; N to 1 Al; H to 1 Cu"}, "after": {"eV_against_the_top_on_the_structures_mesh": -1.14, "parting_N7–H9_Å": 3.84, "bonded": "C to 1 Al and 1 Cu; C to 1 Cu; C to 1 Al; N to 1 Al; H to 1 Al and 1 Cu"}}, "at_the_top": {"bonds_to_the_slab_Å": {"C1–Al(s)": [2.0], "C1–Cu(s)": [2.11], "C3–Cu(s)": [2.36], "C4–Al(s)": [2.12], "N7–Al(s)": [1.94], "H9–Cu(s)": [1.78]}, "own_bonds_Å": {"C1–H2": 1.1, "C1–C3": 1.4, "C3–C4": 1.5, "C4–H5": 1.1, "C4–H6": 1.1, "C3–N7": 1.41, "N7–H8": 1.03}, "bader_charge_e": -1.81, "bader_charges_e": {"C1": -0.78, "H2": 0.03, "C3": 0.28, "C4": -0.55, "H5": 0.03, "H6": 0.01, "N7": -1.28, "H8": 0.35, "H9": 0.09}, "work_function_eV": {"clean": 4.6, "with_it": 4.35}, "d_band_centre_of_the_bonded_atoms_when_clean_eV": -3.3, "largest_move_of_a_slab_atom_Å": 0.46, "wavenumbers_cm-1": "1312i 156 163 258 335 354 389 492 552 610 631 670 768 817 902 955 981 1027 1048 1208 1270 1397 1421 2946 2996 3014 3326", "structure_Å": "C1 0.00 0.00 1.34; H2 -0.72 -0.63 1.88; C3 1.33 -0.41 1.48; C4 1.79 -1.77 1.90; H5 1.02 -2.33 2.46; H6 2.74 -1.77 2.45; N7 2.38 0.41 1.02; H8 3.29 0.12 1.40; H9 2.67 1.85 0.84; Cu(s) 0.19 -1.05 -0.48; Al(s) -0.76 1.37 0.09; Al(s) 2.01 -2.81 0.06; Al(s) 2.58 0.71 -0.88; Cu(s) 3.51 2.99 -0.25"}}, "doubts": ["Some of these results are doubtful; see the notes after them."], "notes_on_the_results": {"doubts": ["CH2C(CH)NH2* moves an atom of the slab by 1.0 Å, so it doesn't simply lie on the face as that was cut."]}, "run_times": ["a search for a fragment's poses with the learned potential PET-MAD (81 atoms): 574 s on 16 vCPUs (Intel Xeon).", "a search for a step's saddles with the learned potential PET-MAD (81 atoms): 779 s on 16 vCPUs (AMD EPYC).", "rev-vdW-DF2 search for a saddle and its ends in our DFT code, with the learned potential PET-MAD choosing the steps (81 atoms): 922 s on 16 vCPUs (Intel Xeon).", "rev-vdW-DF2 relaxation of a slab in our DFT code (72 atoms): 53 s on 16 vCPUs (Intel Xeon).", "rev-vdW-DF2 single point on a slab in our DFT code, with a search for lower electronic states, 3 runs (72 to 81 atoms): 18 to 353 s each on 16 vCPUs (AMD EPYC, Intel Xeon).", "r²SCAN+rVV10 single point on a slab in our DFT code, with a search for lower electronic states, 2 runs (72 to 81 atoms): 128 to 152 s each on 16 vCPUs (AMD EPYC, Intel Xeon).", "optB88-vdW single point on a slab in our DFT code, with a search for lower electronic states, 2 runs (72 to 81 atoms): 28 to 54 s each on 16 vCPUs (AMD EPYC, Intel Xeon).", "RPBE single point on a slab in our DFT code, with a search for lower electronic states, 2 runs (72 to 81 atoms): 21 to 36 s each on 16 vCPUs (AMD EPYC).", "searches for saddles and their ends with a learned potential, and not DFT (81 atoms): 14 s on one shared H100.", "rev-vdW-DF2 force constants of an adsorbate by finite differences in our DFT code, 2 runs (81 atoms): 291 to 339 s each on 16 vCPUs (AMD EPYC)."]}